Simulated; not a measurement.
{"material": "Ru(0001) on LiF(001) (rock salt structure)", "family": "metal films on oxides and halides", "design": {"metal": "Ru(0001)", "substrate": "LiF(001)"}, "interface": "Ru(0001) on LiF(001) (rock salt structure)", "metal_structure": "hcp", "model": "A clean film on a clean face, at 0 K. It is strained to a common cell with at least six of its atoms to a layer, and never to a smaller one or a multiple of that, even where the two lattices match, so it usually meets the face at many different sites. The work of adhesion is the work to part them, or twice the metal's surface energy if that is less. The contact angle follows from it by the Young–Dupré equation.", "method": "r²SCAN+rVV10 with PAW at 450 eV, in the DFT code. The learned potential PET-MAD searched for the face's reconstruction and the film's placing, and DFT relaxed the lowest that it found, with the ceramic's lower half held and the film's outer layers rigid. There is no dipole correction. Each material's crystal and surface energy, and an insulator's band edges, were calculated once beforehand, and aren't among this design's timed runs.", "check_against_measurements": {"summary": "The work of adhesion was compared with published wetting, mostly read at second hand (Harding 1970, Ogino 1973, Li 1992, Gladkikh 2015, and others). Nearly all is of liquid drops, whose works were divided by 0.78, the median ratio of the liquids' measured tensions to the calculated surface energies. On 46 pairs, changes were 0.73 J/m² off, against 0.84 for predicting none, but changes of substrate alone were no better than predicting none, and Fe, Co and Ni on silica came out about 1 J/m² too low. So the least change is supported only for a change of metal. A single contact angle, fitted to all pairs, does better, at 0.60. Pairs that reacted in the laboratory were left out, though some are allowed here, such as Ti on MgO. The angle was not scored, and the height and the barrier are unchecked. Three pairs that were found later, on Y₂O₃ and BaTiO₃, were missed by 0.4 to 0.6 J/m², and leave those figures nearly as they are. Only 16 of the listed crystals were compared, so the rest are unchecked, as are films of Sb, Bi and compounds.", "properties": {"work of adhesion": {"bar": "missed, with an error in a change of 0.73 J/m² where at most 0.45 was allowed, and 73% of signs right where 80% were needed", "least_change_taken_as_resolved": "0.8 J/m²"}}, "failed": {"a work of adhesion's change between two substrates": "an error in a change of 0.68 J/m², against a bar of 0.45 and 0.60 for predicting no change"}}, "work_of_adhesion_J_per_m2": 0.41, "work_to_part_J_per_m2": 0.41, "work_to_part_before_sides_relax_J_per_m2": 0.42, "work_to_part_by_PET_MAD_J_per_m2": 0.22, "contact_angle_degrees": 151, "metal_surface_energy_J_per_m2": 3.24, "ceramic_surface_energy_mean_of_both_faces_J_per_m2": 0.54, "first_layer_above_highest_ceramic_atom_angstrom": 2.94, "first_layer_to_nearest_ceramic_atom": {"Ru–F": {"least_angstrom": 2.92, "mean_angstrom": 3.23}, "Ru–Li": {"least_angstrom": 3.13, "mean_angstrom": 3.28}}, "area_angstrom2": 86.8, "film_principal_strains": [0.0422, -0.0544], "angle_as_laid_between_film_shortest_in_plane_bond_and_face_shortest_repeat_degrees": 13.0, "k_mesh": [3, 3, 1], "electron_barrier_with_HSE06_edges_eV": 6.69, "ceramic_HSE06_gap_on_its_mesh_eV": 11.8, "barrier_range_over_the_middle_atoms_eV": 0.06, "barrier_definition": "The bulk's HSE06 conduction edge, lined up on the electrostatic potential at the slab's middle atoms, less the slab's r²SCAN+rVV10 Fermi level. The range is the span of those atoms' line-ups. That span is between single sites of a thin, relaxed slab, and isn't the mean's error. In 101 test designs the innermost atoms alone moved the mean by at most about 0.25 eV.", "bulk_HSE06_and_r2SCAN_edges_seconds_on_16_CPUs": 9, "structure_relaxed_by_PET_MAD": {"cell_angstrom": [[2.81, 8.428, 0.0], [-8.428, 5.619, 0.0], [0.0, 0.0, 28.347]], "elements": ["F", "F", "F", "F", "F", "F", "F", "F", "F", "F", "F", "Li", "Li", "Li", "Li", "Li", "Li", "Li", "Li", "Li", "Li", "Li", "F", "F", "F", "F", "F", "F", "F", "F", "F", "F", "F", "Li", "Li", "Li", "Li", "Li", "Li", "Li", "Li", "Li", "Li", "Li", "F", "F", "F", "F", "F", "F", "F", "F", "F", "F", "F", "Li", "Li", "Li", "Li", "Li", "Li", "Li", "Li", "Li", "Li", "Li", "F", "F", "F", "F", "F", "F", "F", "F", "F", "F", "F", "Li", "Li", "Li", "Li", "Li", "Li", "Li", "Li", "Li", "Li", "Li", "F", "F", "F", "F", "F", "F", "F", "F", "F", "F", "F", "Li", "Li", "Li", "Li", "Li", "Li", "Li", "Li", "Li", "Li", "Li", "Ru", "Ru", "Ru", "Ru", "Ru", "Ru", "Ru", "Ru", "Ru", "Ru", "Ru", "Ru", "Ru", "Ru", "Ru", "Ru", "Ru", "Ru", "Ru", "Ru", "Ru", "Ru", "Ru", "Ru", "Ru", "Ru", "Ru", "Ru", "Ru", "Ru", "Ru", "Ru", "Ru", "Ru", "Ru", "Ru", "Ru", "Ru", "Ru", "Ru", "Ru", "Ru", "Ru", "Ru", "Ru", "Ru", "Ru", "Ru", "Ru", "Ru", "Ru", "Ru", "Ru", "Ru", "Ru", "Ru"], "positions_angstrom": [[-4.215, 7.026, 5.5], [-4.215, 9.835, 5.5], [-4.215, 12.645, 5.5], [-1.405, 4.216, 5.5], [-1.405, 7.026, 5.5], [-1.405, 9.835, 5.5], [-4.215, 4.216, 5.5], [-7.024, 7.026, 5.5], [1.404, 4.216, 5.5], [1.404, 7.026, 5.5], [-1.405, 1.407, 5.5], [-5.619, 5.622, 5.559], [-5.619, 8.431, 5.559], [-5.619, 11.241, 5.559], [-2.809, 2.812, 5.559], [-2.809, 5.622, 5.559], [-2.809, 8.431, 5.559], [-2.809, 11.241, 5.559], [0.0, 0.003, 5.559], [0.0, 2.812, 5.559], [0.0, 5.622, 5.559], [0.0, 8.431, 5.559], [-5.619, 5.621, 7.512], [-5.619, 8.43, 7.512], [-5.619, 11.24, 7.512], [-2.809, 2.812, 7.512], [-2.809, 5.621, 7.512], [-2.809, 8.43, 7.512], [-2.809, 11.24, 7.512], [0.0, 0.002, 7.512], [0.0, 2.812, 7.512], [0.0, 5.621, 7.512], [0.0, 8.43, 7.512], [-4.214, 7.026, 7.5], [-4.214, 9.835, 7.5], [-4.214, 12.645, 7.5], [-1.404, 4.216, 7.5], [-1.404, 7.026, 7.5], [-1.404, 9.835, 7.5], [-4.214, 4.216, 7.5], [-7.023, 7.026, 7.5], [1.405, 4.216, 7.5], [1.405, 7.026, 7.5], [-1.404, 1.407, 7.5], [-4.214, 7.024, 9.497], [-4.214, 9.833, 9.497], [-4.214, 12.643, 9.497], [-1.405, 4.214, 9.497], [-1.405, 7.024, 9.497], [-1.405, 9.833, 9.497], [-4.214, 4.214, 9.497], [-7.024, 7.024, 9.497], [1.405, 4.214, 9.497], [1.405, 7.024, 9.497], [-1.405, 1.405, 9.497], [-5.619, 5.619, 9.497], [-5.619, 8.428, 9.497], [-5.619, 11.238, 9.497], [-2.81, 2.81, 9.497], [-2.81, 5.619, 9.497], [-2.81, 8.428, 9.497], [-2.81, 11.238, 9.497], [0.0, 0.0, 9.497], [-0.0, 2.81, 9.497], [-0.0, 5.619, 9.497], [0.0, 8.428, 9.497], [-5.619, 5.621, 11.514], [-5.637, 8.431, 11.51], [-5.631, 11.249, 11.511], [-2.752, 2.811, 11.587], [-2.786, 5.59, 11.549], [-2.805, 8.42, 11.508], [-2.795, 11.241, 11.505], [2.787, 8.462, 11.553], [-0.054, 2.817, 11.595], [-0.028, 5.598, 11.556], [0.03, 8.453, 11.549], [-4.224, 7.025, 11.476], [-4.217, 9.834, 11.469], [-4.209, 12.644, 11.476], [-1.413, 4.219, 11.401], [-1.416, 7.026, 11.496], [-1.409, 9.836, 11.494], [-4.22, 4.218, 11.494], [-7.02, 7.023, 11.503], [1.401, 4.214, 11.495], [1.407, 7.027, 11.496], [-1.4, 1.407, 11.404], [-4.231, 7.043, 13.487], [-4.216, 9.836, 13.459], [-4.197, 12.626, 13.486], [-1.458, 4.226, 13.964], [-1.42, 7.022, 13.522], [-1.383, 9.837, 13.498], [-4.215, 4.228, 13.505], [-7.018, 7.011, 13.519], [-7.052, 9.835, 13.525], [1.409, 7.043, 13.532], [-1.352, 1.436, 13.945], [-5.618, 5.617, 13.482], [-5.618, 8.441, 13.47], [-5.606, 11.244, 13.464], [-2.84, 2.823, 13.569], [-2.856, 5.645, 13.53], [-2.829, 8.431, 13.469], [-2.814, 11.233, 13.468], [2.857, 8.41, 13.523], [0.032, 2.803, 13.578], [0.0, 5.642, 13.521], [-0.014, 8.414, 13.511], [-5.504, 10.39, 16.491], [-6.089, 12.98, 16.473], [-8.773, 14.045, 16.513], [-11.325, 15.03, 16.494], [-4.102, 14.635, 16.462], [-6.715, 15.58, 16.358], [-9.371, 16.648, 16.489], [-3.523, 12.022, 16.474], [-4.695, 17.253, 16.48], [-7.288, 18.229, 16.362], [-9.954, 19.242, 16.466], [-5.298, 19.877, 16.516], [-7.912, 20.852, 16.47], [-2.084, 16.22, 16.479], [-3.973, 10.566, 18.562], [-4.572, 13.184, 18.548], [-7.168, 14.176, 18.534], [-9.788, 15.193, 18.572], [-2.556, 14.774, 18.554], [-5.2, 15.794, 18.518], [-7.752, 16.778, 18.497], [-10.4, 17.798, 18.555], [-3.155, 17.368, 18.565], [-5.797, 18.4, 18.536], [-8.366, 19.37, 18.524], [-6.56, 11.551, 18.572], [-9.197, 12.58, 18.568], [-8.978, 21.993, 18.561], [-5.503, 10.402, 20.719], [-6.105, 13.01, 20.719], [-8.714, 14.014, 20.719], [-11.323, 15.017, 20.719], [-4.098, 14.616, 20.719], [-6.707, 15.619, 20.719], [-9.316, 16.623, 20.719], [-3.496, 12.007, 20.719], [-4.7, 17.225, 20.719], [-7.309, 18.228, 20.719], [-9.918, 19.232, 20.719], [-5.302, 19.834, 20.719], [-7.911, 20.837, 20.719], [-2.091, 16.221, 20.719], [-3.964, 10.602, 22.847], [-4.566, 13.211, 22.847], [-7.175, 14.215, 22.847], [-9.784, 15.218, 22.847], [-2.56, 14.817, 22.847], [-5.168, 15.82, 22.847], [-7.777, 16.823, 22.847], [-10.386, 17.827, 22.847], [-3.162, 17.425, 22.847], [-5.771, 18.429, 22.847], [-8.379, 19.432, 22.847], [-6.573, 11.606, 22.847], [-9.182, 12.609, 22.847], [-8.981, 22.041, 22.847]]}, "structure_relaxed_by_DFT": {"cell_angstrom": [[2.81, 8.428, 0.0], [-8.428, 5.619, 0.0], [0.0, 0.0, 28.347]], "elements": ["F", "F", "F", "F", "F", "F", "F", "F", "F", "F", "F", "Li", "Li", "Li", "Li", "Li", "Li", "Li", "Li", "Li", "Li", "Li", "F", "F", "F", "F", "F", "F", "F", "F", "F", "F", "F", "Li", "Li", "Li", "Li", "Li", "Li", "Li", "Li", "Li", "Li", "Li", "F", "F", "F", "F", "F", "F", "F", "F", "F", "F", "F", "Li", "Li", "Li", "Li", "Li", "Li", "Li", "Li", "Li", "Li", "Li", "F", "F", "F", "F", "F", "F", "F", "F", "F", "F", "F", "Li", "Li", "Li", "Li", "Li", "Li", "Li", "Li", "Li", "Li", "Li", "F", "F", "F", "F", "F", "F", "F", "F", "F", "F", "F", "Li", "Li", "Li", "Li", "Li", "Li", "Li", "Li", "Li", "Li", "Li", "Ru", "Ru", "Ru", "Ru", "Ru", "Ru", "Ru", "Ru", "Ru", "Ru", "Ru", "Ru", "Ru", "Ru", "Ru", "Ru", "Ru", "Ru", "Ru", "Ru", "Ru", "Ru", "Ru", "Ru", "Ru", "Ru", "Ru", "Ru", "Ru", "Ru", "Ru", "Ru", "Ru", "Ru", "Ru", "Ru", "Ru", "Ru", "Ru", "Ru", "Ru", "Ru", "Ru", "Ru", "Ru", "Ru", "Ru", "Ru", "Ru", "Ru", "Ru", "Ru", "Ru", "Ru", "Ru", "Ru"], "positions_angstrom": [[-4.215, 7.026, 5.5], [-4.215, 9.835, 5.5], [-4.215, 12.645, 5.5], [-1.405, 4.216, 5.5], [-1.405, 7.026, 5.5], [-1.405, 9.835, 5.5], [-4.215, 4.216, 5.5], [-7.024, 7.026, 5.5], [1.404, 4.216, 5.5], [1.404, 7.026, 5.5], [-1.405, 1.407, 5.5], [-5.619, 5.622, 5.559], [-5.619, 8.431, 5.559], [-5.619, 11.241, 5.559], [-2.809, 2.812, 5.559], [-2.809, 5.622, 5.559], [-2.809, 8.431, 5.559], [-2.809, 11.241, 5.559], [0.0, 0.003, 5.559], [0.0, 2.812, 5.559], [0.0, 5.622, 5.559], [0.0, 8.431, 5.559], [-5.619, 5.621, 7.512], [-5.619, 8.43, 7.512], [-5.619, 11.24, 7.512], [-2.809, 2.812, 7.512], [-2.809, 5.621, 7.512], [-2.809, 8.43, 7.512], [-2.809, 11.24, 7.512], [0.0, 0.002, 7.512], [0.0, 2.812, 7.512], [0.0, 5.621, 7.512], [0.0, 8.43, 7.512], [-4.214, 7.026, 7.5], [-4.214, 9.835, 7.5], [-4.214, 12.645, 7.5], [-1.404, 4.216, 7.5], [-1.404, 7.026, 7.5], [-1.404, 9.835, 7.5], [-4.214, 4.216, 7.5], [-7.023, 7.026, 7.5], [1.405, 4.216, 7.5], [1.405, 7.026, 7.5], [-1.404, 1.407, 7.5], [-4.214, 7.024, 9.497], [-4.214, 9.833, 9.497], [-4.214, 12.643, 9.497], [-1.405, 4.214, 9.497], [-1.405, 7.024, 9.497], [-1.405, 9.833, 9.497], [-4.214, 4.214, 9.497], [-7.024, 7.024, 9.497], [1.405, 4.214, 9.497], [1.405, 7.024, 9.497], [-1.405, 1.405, 9.497], [-5.619, 5.619, 9.497], [-5.619, 8.428, 9.497], [-5.619, 11.238, 9.497], [-2.81, 2.81, 9.497], [-2.81, 5.619, 9.497], [-2.81, 8.428, 9.497], [-2.81, 11.238, 9.497], [0.0, 0.0, 9.497], [0.0, 2.81, 9.497], [0.0, 5.619, 9.497], [0.0, 8.428, 9.497], [-5.619, 5.62, 11.477], [-5.628, 8.427, 11.476], [-5.623, 11.239, 11.476], [-2.796, 2.812, 11.491], [-2.806, 5.614, 11.485], [-2.808, 8.426, 11.474], [-2.803, 11.238, 11.473], [2.809, 8.432, 11.485], [-0.009, 2.809, 11.494], [-0.007, 5.614, 11.486], [0.008, 8.431, 11.484], [-4.218, 7.025, 11.482], [-4.213, 9.833, 11.479], [-4.207, 12.64, 11.481], [-1.409, 4.215, 11.475], [-1.412, 7.024, 11.481], [-1.404, 9.836, 11.48], [-4.215, 4.218, 11.484], [-7.022, 7.02, 11.484], [1.404, 4.211, 11.482], [1.41, 7.024, 11.48], [-1.399, 1.405, 11.475], [-4.228, 7.036, 13.468], [-4.215, 9.833, 13.452], [-4.198, 12.628, 13.468], [-1.426, 4.216, 13.565], [-1.417, 7.022, 13.471], [-1.394, 9.84, 13.458], [-4.213, 4.229, 13.475], [-7.022, 7.003, 13.489], [-7.035, 9.823, 13.472], [1.415, 7.027, 13.472], [-1.389, 1.413, 13.544], [-5.618, 5.617, 13.44], [-5.626, 8.437, 13.432], [-5.612, 11.246, 13.428], [-2.808, 2.813, 13.45], [-2.821, 5.624, 13.451], [-2.815, 8.424, 13.43], [-2.801, 11.229, 13.432], [2.825, 8.423, 13.448], [0.002, 2.8, 13.457], [-0.004, 5.62, 13.429], [0.005, 8.426, 13.424], [-5.492, 10.383, 16.521], [-6.106, 12.993, 16.508], [-8.729, 14.017, 16.538], [-11.335, 15.035, 16.522], [-4.12, 14.638, 16.496], [-6.715, 15.608, 16.474], [-9.333, 16.614, 16.515], [-3.524, 12.028, 16.508], [-4.709, 17.245, 16.512], [-7.304, 18.228, 16.469], [-9.918, 19.213, 16.498], [-5.309, 19.849, 16.537], [-7.91, 20.85, 16.507], [-2.075, 16.2, 16.507], [-3.963, 10.562, 18.575], [-4.569, 13.177, 18.565], [-7.163, 14.164, 18.571], [-9.777, 15.172, 18.581], [-2.548, 14.759, 18.567], [-5.171, 15.781, 18.559], [-7.769, 16.775, 18.557], [-10.378, 17.777, 18.57], [-3.146, 17.363, 18.575], [-5.768, 18.382, 18.569], [-8.372, 19.381, 18.56], [-6.558, 11.548, 18.58], [-9.177, 12.56, 18.582], [-8.975, 21.992, 18.572], [-5.501, 10.402, 20.708], [-6.103, 13.011, 20.708], [-8.712, 14.015, 20.708], [-11.32, 15.018, 20.708], [-4.096, 14.617, 20.708], [-6.705, 15.62, 20.708], [-9.314, 16.623, 20.708], [-3.494, 12.008, 20.708], [-4.698, 17.225, 20.708], [-7.307, 18.229, 20.708], [-9.916, 19.232, 20.708], [-5.3, 19.834, 20.708], [-7.909, 20.838, 20.708], [-2.089, 16.222, 20.708], [-3.962, 10.603, 22.836], [-4.564, 13.212, 22.836], [-7.173, 14.215, 22.836], [-9.782, 15.219, 22.836], [-2.557, 14.817, 22.836], [-5.166, 15.821, 22.836], [-7.775, 16.824, 22.836], [-10.384, 17.828, 22.836], [-3.159, 17.426, 22.836], [-5.768, 18.43, 22.836], [-8.377, 19.433, 22.836], [-6.571, 11.606, 22.836], [-9.18, 12.61, 22.836], [-8.979, 22.042, 22.836]]}, "run_times": ["search of a film's placings with PET-MAD (166 atoms): 99 s on 16 vCPUs (Intel Xeon).", "r²SCAN+rVV10 relaxation of a slab, 5 runs (56 to 166 atoms): 49 to 620 s each on 16 vCPUs (AMD EPYC, Intel Xeon).", "r²SCAN+rVV10 levels of a slab (166 atoms): 144 s on 16 vCPUs (AMD EPYC)."]}